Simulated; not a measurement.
{"material": "amorphous SiO₂/largely crystalline HfO₂ with an oxide layer of 75% Nb and 25% Te", "family": "dipole layers between amorphous silica and largely crystalline hafnia", "design": {"dopant": "Te", "codopant": "Nb", "share": 75}, "added_cations_1e14_per_cm2": {"Nb": 5.44, "Te": 1.81}, "method": "Learned potentials made this structure. NEP89 quenched the two films, and PET-MAD relaxed them, and then, with every mass set to 25 u, melted the middle of the stack at 5000 K, held it at 3200 K for 4.5 ps, cooled it to 1400 K in 9 ps and then to 100 K, and relaxed it. r²SCAN at 500 eV (PAW, Γ point, dipole correction) then relaxed it for up to 12 steps, towards 0.12 eV/Å. Atoms tagged 0 stayed where the potentials put them, and those tagged 2 moved as one body. The undoped stacks' and crystalline oxides' values were calculated beforehand in the DFT code, with the same PAW files. A threshold shift is the vacuum step of a blank, which is the same stack with a layer of HfO₂, less this stack's.", "check_against_measurements": "This method missed its check: for six elements, differences between mean shifts were 0.32 V off, where 0.25 was allowed and predicting no change gives 0.44. That supports a large change's direction, and not its size. The other quantities are unchecked. No measured shift was compared for Nb. No measured shift was compared for Te.", "limits": "There is no silicon channel, gate metal or fixed charge, and the layer was put at the interface by hand. The potentials have no explicit long-range electrostatics. PET-MAD's energies favour large dipoles more than r²SCAN's do, so it probably exaggerates differences between layers. The slab's free faces can set its gap. The melt's height is fixed by an assumed volume for each oxide, which the added thickness mostly repeats.", "note": "This is one small glass. Its step scatters from glass to glass by 0.6 to 1.2 V, depending on the layer, so only the mean of many is a prediction. A state's shares are as the DFT code divides it among the atoms, and another division would give other shares.", "zero_of_the_shifts": "The blank only adds HfO₂ to HfO₂, which should shift nothing, yet its vacuum step lies 0.26 ± 0.05 V from that of the stack with no layer, for an unknown cause. So the zero of these shifts is unsure by about that much, and those from the blank were mostly more negative than the measured ones.", "threshold_shift_of_all_cells_V": {"mean": -0.487, "standard_error": 0.064, "cells": 126, "mean_from_the_stack_with_no_layer": -0.21}, "r2SCAN": {"vacuum_step_hafnia_less_silica_eV": -1.806, "slab_gap_eV": 3.314, "highest_filled_state_shares": {"Si": 0.0, "O": 0.94, "Hf": 0.02, "Nb": 0.04, "Te": 0.01}, "lowest_empty_state_shares": {"Si": 0.0, "O": 0.32, "Hf": 0.02, "Nb": 0.64, "Te": 0.01}, "threshold_shift_V": 0.2, "largest_force_left_eV_per_angstrom": 0.114, "dopants": {"Nb": {"effective_coordination_number": 4.62, "oxygen_bond_angstrom": 1.922, "share_of_its_oxygens_on_Si": 0.2, "share_of_its_oxygens_on_Hf": 0.48}, "Te": {"effective_coordination_number": 3.55, "oxygen_bond_angstrom": 1.935, "share_of_its_oxygens_on_Si": 0.43, "share_of_its_oxygens_on_Hf": 0.14}}, "Si_O_Si_bridges": 44, "oxygens_on_one_Si": 8, "O_O_bonds": 0}, "structure_from_the_learned_potentials": {"cell_angstrom": [10.5, 10.5, 30.0], "elements": "Si Si O O Si O O Si O Si Si Si O O O O Si Si O O O O Si O O O O O Si O Si O O O O O Si O Si O Si O O O O O O O O O Si O Si Si Si Si O Si O O O O O Si Si O O O O O O Si O Hf O Hf O O O O O O O O O Hf O Hf Hf O O O O O O Hf Hf O Hf Hf O O O O O O Hf Hf O Hf Hf Hf O O Hf O Hf O O Hf O Hf O O Hf Hf O Hf O O O O O O Hf O O O O Hf O Hf O O O Nb Nb Nb Nb Te O O O O Nb O O O O O Nb O O O O O Te O O O O", "tags": "011000010001101000101101010110100101011010111000000101110001111011010101222121111121211212211212111121122221112122212222222212112221112211221111111111111111111111111111111", "positions_angstrom": [[4.136, 7.156, 6.487], [8.127, 0.197, 12.688], [7.677, 3.107, 11.497], [8.192, 3.64, 8.805], [0.783, 10.255, 6.139], [3.46, 0.611, 9.171], [5.888, 6.121, 8.706], [4.87, 6.097, 11.751], [10.328, 5.417, 8.084], [1.398, 2.364, 6.633], [1.23, 7.497, 6.058], [7.91, 5.997, 11.839], [8.58, 9.88, 11.346], [1.045, 3.868, 6.209], [2.742, 2.73, 10.381], [9.166, 0.664, 9.004], [3.33, 0.616, 7.564], [4.938, 7.411, 9.102], [6.378, 5.484, 11.873], [4.761, 0.127, 7.025], [5.802, 3.066, 13.606], [8.698, 5.901, 13.253], [5.347, 4.935, 7.684], [3.127, 0.351, 11.738], [4.253, 4.158, 8.593], [7.948, 9.847, 14.095], [7.31, 9.97, 7.24], [1.15, 6.504, 10.187], [9.071, 8.397, 10.888], [4.71, 5.647, 6.368], [8.663, 3.663, 10.347], [0.608, 2.029, 8.014], [0.932, 1.259, 5.504], [1.032, 0.712, 10.248], [3.703, 7.352, 8.046], [3.912, 4.95, 11.131], [5.804, 9.42, 7.308], [5.253, 2.737, 10.888], [10.171, 5.348, 13.705], [8.168, 1.87, 6.859], [10.446, 1.564, 9.418], [9.794, 10.191, 6.735], [9.308, 1.276, 12.971], [6.7, 0.927, 12.371], [2.394, 8.054, 11.929], [0.265, 6.257, 5.615], [1.03, 7.616, 7.688], [5.348, 8.243, 6.24], [2.071, 10.156, 7.157], [5.714, 8.797, 8.812], [7.937, 3.423, 7.232], [10.033, 2.812, 10.353], [8.584, 0.428, 7.482], [2.593, 1.105, 10.43], [4.076, 3.645, 10.19], [1.094, 7.128, 11.706], [6.418, 3.913, 7.055], [10.377, 4.962, 6.522], [2.784, 7.264, 5.63], [4.726, 7.342, 10.696], [10.316, 8.096, 11.868], [8.856, 5.213, 10.764], [0.932, 1.72, 14.524], [0.256, 6.779, 8.853], [6.301, 2.501, 12.134], [7.786, 7.509, 11.316], [2.973, 2.084, 6.934], [9.569, 7.853, 9.403], [0.846, 8.879, 5.288], [7.106, 5.622, 18.842], [8.918, 4.305, 6.277], [9.993, 2.255, 14.047], [3.517, 0.296, 24.648], [10.137, 7.293, 23.184], [6.003, 2.044, 22.884], [8.492, 5.642, 20.461], [6.001, 5.543, 22.892], [2.19, 7.246, 20.839], [1.905, 1.783, 19.383], [6.447, 7.709, 14.769], [4.435, 6.595, 13.207], [3.256, 2.612, 15.805], [0.752, 9.042, 22.892], [9.64, 6.144, 18.747], [0.75, 5.544, 22.898], [0.745, 7.409, 19.413], [7.537, 2.307, 18.291], [2.224, 2.044, 24.276], [6.432, 0.398, 18.197], [8.766, 3.792, 24.653], [8.726, 2.049, 22.689], [4.049, 0.769, 14.238], [2.243, 3.699, 20.88], [3.479, 2.051, 22.692], [7.334, 0.436, 20.238], [10.137, 3.794, 23.181], [3.611, 2.085, 20.519], [9.94, 3.985, 20.951], [0.778, 3.622, 19.476], [8.363, 2.078, 20.628], [6.002, 9.043, 22.889], [5.879, 1.391, 16.345], [9.824, 2.054, 19.288], [3.478, 9.042, 22.696], [3.515, 3.793, 24.651], [8.724, 5.543, 22.696], [2.223, 5.542, 24.281], [3.432, 8.929, 20.66], [1.966, 9.787, 14.044], [8.402, 9.054, 20.468], [2.223, 9.042, 24.28], [0.426, 0.278, 19.194], [8.766, 0.296, 24.643], [8.764, 7.293, 24.654], [7.472, 9.042, 24.277], [9.909, 7.273, 21.037], [10.14, 0.294, 23.176], [6.324, 3.792, 24.702], [3.474, 5.543, 22.694], [7.474, 2.044, 24.273], [3.514, 7.293, 24.649], [4.89, 0.294, 23.178], [6.327, 0.295, 24.702], [1.074, 3.792, 24.708], [3.205, 5.467, 20.589], [7.472, 5.542, 24.279], [6.978, 8.931, 18.928], [5.892, 3.897, 18.958], [1.077, 0.294, 24.702], [1.074, 7.296, 24.712], [6.324, 7.294, 24.705], [3.655, 7.867, 15.256], [4.299, 0.252, 21.075], [5.031, 7.107, 17.182], [4.886, 3.793, 23.177], [8.726, 9.04, 22.694], [4.743, 3.752, 20.976], [9.85, 0.255, 21.029], [0.752, 2.045, 22.889], [4.887, 7.291, 23.178], [4.72, 7.295, 20.982], [5.866, 7.218, 19.197], [8.1, 0.098, 16.999], [4.55, 5.443, 19.123], [0.89, 5.962, 12.816], [7.466, 9.137, 15.818], [5.129, 2.739, 15.496], [2.521, 0.889, 15.209], [3.529, 8.495, 17.12], [5.053, 6.535, 15.145], [4.372, 8.863, 18.863], [8.991, 2.326, 15.347], [1.989, 7.72, 17.696], [9.836, 9.007, 19.034], [9.216, 2.149, 17.202], [7.852, 4.942, 16.241], [2.889, 10.266, 16.727], [7.359, 7.284, 20.766], [5.034, 1.95, 19.03], [5.465, 3.928, 16.875], [9.188, 5.869, 16.775], [7.363, 3.8, 20.532], [10.378, 5.76, 15.271], [10.122, 3.811, 17.528], [1.771, 9.447, 19.745], [0.117, 0.908, 17.257], [3.403, 9.362, 12.93], [1.593, 5.447, 19.2], [5.834, 9.497, 16.64], [10.175, 3.751, 13.483], [8.556, 7.711, 16.489]]}, "structure_after_r2SCAN": {"cell_angstrom": [10.5, 10.5, 30.0], "elements": "Si Si O O Si O O Si O Si Si Si O O O O Si Si O O O O Si O O O O O Si O Si O O O O O Si O Si O Si O O O O O O O O O Si O Si Si Si Si O Si O O O O O Si Si O O O O O O Si O Hf O Hf O O O O O O O O O Hf O Hf Hf O O O O O O Hf Hf O Hf Hf O O O O O O Hf Hf O Hf Hf Hf O O Hf O Hf O O Hf O Hf O O Hf Hf O Hf O O O O O O Hf O O O O Hf O Hf O O O Nb Nb Nb Nb Te O O O O Nb O O O O O Nb O O O O O Te O O O O", "tags": "011000010001101000101101010110100101011010111000000101110001111011010101222121111121211212211212111121122221112122212222222212112221112211221111111111111111111111111111111", "positions_angstrom": [[4.136, 7.156, 6.487], [8.146, 0.144, 12.454], [7.652, 3.085, 11.441], [8.192, 3.64, 8.805], [0.783, 10.255, 6.139], [3.46, 0.611, 9.171], [5.888, 6.121, 8.706], [4.86, 6.04, 11.676], [10.328, 5.417, 8.084], [1.398, 2.364, 6.633], [1.23, 7.497, 6.058], [7.9, 5.991, 11.803], [8.503, 9.84, 11.101], [1.045, 3.868, 6.209], [2.7, 2.727, 10.344], [9.166, 0.664, 9.004], [3.33, 0.616, 7.564], [4.938, 7.411, 9.102], [6.375, 5.462, 11.866], [4.761, 0.127, 7.025], [5.683, 2.937, 13.426], [8.733, 5.933, 13.191], [5.347, 4.935, 7.684], [3.129, 0.436, 11.765], [4.253, 4.158, 8.593], [8.076, 9.736, 13.821], [7.31, 9.97, 7.24], [1.18, 6.563, 10.165], [9.035, 8.354, 10.783], [4.71, 5.647, 6.368], [8.677, 3.653, 10.33], [0.608, 2.029, 8.014], [0.932, 1.259, 5.504], [1.025, 0.683, 10.234], [3.703, 7.352, 8.046], [3.923, 4.876, 11.093], [5.804, 9.42, 7.308], [5.248, 2.645, 10.734], [10.209, 5.315, 13.528], [8.168, 1.87, 6.859], [10.449, 1.554, 9.41], [9.794, 10.191, 6.735], [9.358, 1.211, 12.628], [6.698, 0.857, 12.23], [2.374, 8.196, 11.893], [0.265, 6.257, 5.615], [1.03, 7.616, 7.688], [5.348, 8.243, 6.24], [2.071, 10.156, 7.157], [5.714, 8.797, 8.812], [7.937, 3.423, 7.232], [10.051, 2.814, 10.333], [8.584, 0.428, 7.482], [2.575, 1.104, 10.418], [4.057, 3.595, 10.134], [1.112, 7.224, 11.665], [6.418, 3.913, 7.055], [10.377, 4.962, 6.522], [2.784, 7.264, 5.63], [4.701, 7.316, 10.68], [10.281, 8.13, 11.785], [8.86, 5.2, 10.748], [0.967, 1.778, 14.171], [0.256, 6.779, 8.853], [6.273, 2.417, 11.986], [7.757, 7.483, 11.249], [2.973, 2.084, 6.934], [9.528, 7.799, 9.325], [0.846, 8.879, 5.288], [7.3, 5.363, 18.368], [8.918, 4.305, 6.277], [10.015, 2.243, 13.666], [3.691, 0.014, 24.201], [10.311, 7.012, 22.738], [6.177, 1.763, 22.438], [8.641, 5.365, 20.054], [6.174, 5.262, 22.445], [2.359, 6.946, 20.416], [2.061, 1.494, 18.943], [6.525, 7.585, 14.4], [4.334, 6.504, 13.098], [3.11, 2.385, 15.922], [0.925, 8.76, 22.445], [9.796, 5.859, 18.405], [0.923, 5.263, 22.451], [0.912, 7.102, 19.008], [7.676, 2.114, 17.936], [2.398, 1.763, 23.83], [6.584, 0.177, 17.852], [8.939, 3.511, 24.206], [8.9, 1.768, 22.242], [3.904, 0.778, 14.31], [2.392, 3.407, 20.436], [3.653, 1.77, 22.246], [7.524, 0.192, 19.841], [10.31, 3.512, 22.735], [3.759, 1.791, 20.082], [10.102, 3.632, 20.497], [0.944, 3.322, 19.02], [8.569, 1.84, 20.17], [6.175, 8.761, 22.442], [6.085, 1.214, 15.973], [9.998, 1.701, 18.77], [3.651, 8.76, 22.249], [3.689, 3.512, 24.204], [8.897, 5.261, 22.249], [2.397, 5.261, 23.834], [3.583, 8.65, 20.25], [1.945, 9.762, 14.065], [8.624, 8.8, 20.019], [2.396, 8.761, 23.833], [0.64, -0.032, 18.643], [8.939, 0.015, 24.196], [8.938, 7.012, 24.208], [7.646, 8.761, 23.83], [10.08, 7.03, 20.621], [10.314, 0.013, 22.729], [6.498, 3.511, 24.256], [3.648, 5.261, 22.248], [7.648, 1.763, 23.826], [3.688, 7.011, 24.203], [5.063, 0.013, 22.731], [6.5, 0.014, 24.256], [1.248, 3.511, 24.262], [3.364, 5.178, 20.149], [7.646, 5.261, 23.833], [7.192, 8.688, 18.517], [6.021, 3.652, 18.526], [1.25, 0.013, 24.256], [1.248, 7.014, 24.265], [6.498, 7.013, 24.258], [3.798, 7.784, 15.036], [4.46, -0.023, 20.65], [5.221, 6.964, 16.846], [5.06, 3.512, 22.73], [8.9, 8.758, 22.248], [4.886, 3.472, 20.52], [10.058, -0.027, 20.549], [0.926, 1.764, 22.442], [5.06, 7.01, 22.732], [4.889, 7.036, 20.565], [6.056, 6.99, 18.795], [8.299, -0.066, 16.677], [4.741, 5.227, 18.725], [0.933, 6.03, 12.747], [7.579, 8.916, 15.48], [5.011, 2.384, 15.217], [2.214, 0.862, 15.291], [3.623, 8.383, 16.838], [5.167, 6.392, 14.893], [4.603, 8.684, 18.514], [9.004, 2.218, 14.96], [2.177, 7.43, 17.365], [10.029, 8.725, 18.541], [9.273, 1.899, 16.772], [7.825, 4.686, 15.813], [2.816, 10.086, 16.712], [7.542, 7.017, 20.333], [5.188, 1.67, 18.621], [5.388, 3.647, 16.552], [9.119, 5.584, 16.495], [7.53, 3.552, 20.129], [10.442, 5.536, 15.123], [10.102, 3.581, 17.154], [1.91, 9.178, 19.397], [0.402, 0.774, 16.664], [3.408, 9.458, 12.946], [1.759, 5.142, 18.766], [5.974, 9.344, 16.305], [10.156, 3.748, 13.122], [8.564, 7.45, 16.175]]}, "run_times": ["melt and quench of 2 cells with the learned potential PET-MAD, 64 runs (171 atoms): 3,088 to 7,959 s each on 4 vCPUs (AMD EPYC, Intel Xeon).", "r²SCAN relaxation, 128 runs (171 atoms): 127 to 1,144 s each on 16 vCPUs (AMD EPYC, Intel Xeon).", "HSE06 single point, 4 runs (171 atoms): 452 to 833 s each on 16 vCPUs (AMD EPYC, Intel Xeon)."]}